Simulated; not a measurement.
{"formula": "AgCu2SnTe4", "space_group": "I-42m", "property": "electric field gradients and quadrupole couplings", "method": {"name": "r²SCAN+rVV10", "program": "dft", "known_error": "In our tests on 74 crystals, 83 quadrupole couplings of various elements lay typically 10% from the measured ones, and within 25% four times in five, though small ones can be far off."}, "notes": ["The gradients are for atoms at rest. Vzz is the tensor's principal value of largest size. A coupling is the size of eQVzz/h, for the isotope's tabulated quadrupole moment Q (Stone, IAEA, INDC(NDS)-0833, 2021).", "Spin–orbit coupling is left out, which can move the gradients at and beside Sn and Te. In our tests it moved some heavy elements' by next to nothing, and Bi's in Bi₂Se₃ by over half."], "caution": "Some of these results are doubtful; see the notes after them.", "structure": {"cell": {"a": 6.115, "c": 12.292}, "sites": [["Ag", "2a", 0, 0, 0], ["Cu", "4d", 0, 0.5, 0.25], ["Sn", "2b", 0, 0, 0.5], ["Te", "8i", 0.2456, 0.2456, 0.1399]], "relaxed_in": "r²SCAN+rVV10", "starting_structure": "a calculated one from the Alexandria database"}, "values": {"sites": {"Ag": {"Vzz_1e21_V_per_m2": -0.07, "asymmetry": 0.0}, "Cu": {"Vzz_1e21_V_per_m2": -0.43, "asymmetry": 0.0, "Vzz_axis": "along c", "isotope": "63Cu", "quadrupole_coupling_size_MHz": 2.29, "highest_NQR_line_MHz": 1.15}, "Sn": {"Vzz_1e21_V_per_m2": -1.59, "asymmetry": 0.0}, "Te": {"Vzz_1e21_V_per_m2": 37.1, "asymmetry": 0.04}}}, "ground_state": {"method": "r²SCAN+rVV10", "program": "dft", "energy_above_hull_meV_per_atom": 11, "magnetic_order": "none"}, "notes_on_the_results": {"notes": ["By Löwdin's projections, Cu's d orbitals hold 9.77 electrons, and dxy + dx²−y² − (dxz + dyz)/2 − dz² is −0.02, with z along the axis of Vzz. These counts move charge from anions to cations, so they compare only between sites with like neighbours, and to about 0.03 electron. A positive imbalance makes Vzz more positive, but uneven p orbitals, which aren't counted, often outweigh it.", "At Ag, Sn and Te, a coarser mesh of k-points may change the gradient by up to a quarter, or by 0.04 × 10²¹ V/m² where it is small."]}, "run_times": {"this_property": ["r²SCAN+rVV10 single point with electric field gradients, 2 runs (8 atoms): 16 s (864 k-points) and 26 s (2,025 k-points) on 16 vCPUs (AMD EPYC).", "r²SCAN+rVV10 single point (8 atoms, 392 k-points): 50 s on 4 vCPUs (AMD EPYC).", "Together these used 15 vCPU-minutes."]}}